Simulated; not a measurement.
{"title": "Nb dissolved in CuAl₂", "series": ["Guests in CuAl₂, on the Al site", "Guests in CuAl₂, on the Cu site", "Nb in intermetallic compounds, on a host atom's site"], "method": "Plane-wave PAW DFT in our DFT code, in a neutral periodic cell of the ideal crystal, of fixed size, at 0 K, with no zero-point energy or spin–orbit coupling. The learned potential PET-MAD-S 1.6 proposed starting structures, and gives none of the values. r²SCAN relaxed them with quicker settings: a 2×2×2 k-mesh, a smearing of 0.2 eV, coarser grids, larger cores for a host's late metals, and plane waves that fade out around 390 eV. r²SCAN's energies are single points at those structures, on a 6×6×5 mesh (interpolated from a coarser one) with that cutoff at 450 eV and a search for lower electronic and magnetic states, and are extrapolated from a smearing of 0.1 eV to none. PBEsol, RPBE and optB86b-vdW gave single points on the coarse mesh, with spin only where r²SCAN has moments and with those structures stretched to each one's own lattice, and take r²SCAN's correction for the mesh. As a second code, VASP repeated r²SCAN's single points on the coarse mesh, at 600 eV and with its own PAW datasets, and takes the same correction. It's left out where its run seems to have lost the guest's moment, or didn't converge.", "definitions": "A solution energy is that of putting one guest atom in the crystal, and is positive where that costs energy. The guest comes from body-centred cubic Nb. A removed host atom goes to a reservoir at either of two limits. Each is where the host meets that pure element (face-centred cubic Cu; face-centred cubic Al) or, if that comes first, where the other element's vacancies cost nothing. Each method has its own limits, which are named as in r²SCAN. These are outer bounds, which ignore antisites, the host's other compounds and any that the guest would form. A relaxation volume is by how much the defect would swell the crystal at a fixed shape (which the bulk modulus also assumes), from the cell's pressure. The strain energy is roughly what that swelling would take off the solution energy, and hasn't been taken off. A route's highest saddle includes the making of any vacancy, and so is its activation energy in equilibrium, along its easiest direction. Routes and sites that aren't listed aren't compared, and may be lower.", "known_errors": "These solution energies haven't been checked against measurements. In compounds, activation energies were on average 51% off the measured ones, and 9 of 10 were too high. That misses our mark for the values. In tests, a final mesh 1.6 times as dense moved 9 solution energies by 0.03 eV on average (0.9% of their size, and 0.06 eV at most). Cells of twice the size moved 15 solution energies by 0.05 eV on average (1.4% of their size, and 0.19 eV at most). VASP in our DFT code's place moved 9 solution energies by 0.01 eV on average (0.3% of their size, and 0.03 eV at most).", "host": {"name": "CuAl₂", "structure": "the θ phase", "space_group": "I4/mcm (140)", "r²SCAN lattice constants, Å": [6.001, 6.001, 4.801], "r²SCAN bulk modulus, GPa": 114, "supercell": "96 sites, at least 12 Å from their images", "formation energy, eV per atom": {"r²SCAN": -0.16, "PBEsol": -0.17, "RPBE": -0.15, "optB86b-vdW": -0.16, "r²SCAN in VASP": -0.16}, "r²SCAN mean Bader charges, e": {"Cu": -2.1, "Al": 1.06}, "r²SCAN chemical potentials, in eV from the pure elements'": {"Cu-rich": {"Cu": 0.0, "Al": -0.24}, "Al-rich": {"Cu": -0.48, "Al": 0.0}}}, "sites": {"on the Cu site": {"solution energy, eV": {"against pure Cu": {"r²SCAN": 1.87, "PBEsol": 1.85, "RPBE": 1.57, "optB86b-vdW": 1.67, "r²SCAN in VASP": 1.84}, "Cu-rich": {"r²SCAN": 1.87, "PBEsol": 1.85, "RPBE": 1.57, "optB86b-vdW": 1.67, "r²SCAN in VASP": 1.84}, "Al-rich": {"r²SCAN": 1.39, "PBEsol": 1.32, "RPBE": 1.11, "optB86b-vdW": 1.19, "r²SCAN in VASP": 1.37}}, "agreement": "r²SCAN, PBEsol, RPBE and optB86b-vdW put its value against pure Cu from 1.57 to 1.87 eV, a spread of 16% of r²SCAN's value.", "in r²SCAN": {"guest's nearest atoms' distances, Å": {"Cu": [2.57, 2.57], "Al": [2.61, 2.61, 2.63, 2.64, 2.73, 2.73, 2.84, 2.84]}, "guest's moment, μB": 0.0, "relaxation volume, Å³": 14.4, "those distances in the perfect crystal, Å": {"Cu": [2.4, 2.4], "Al": [2.56, 2.56, 2.56, 2.56, 2.56, 2.56, 2.56, 2.56]}, "guest's distance from the site, Å": 0.52, "largest move of a host atom, Å": 0.52, "strain energy of the fixed cell, eV": 0.05, "atoms around the guest (x y z from it, Å)": "Cu 0.33 -0.32 -2.52; Cu 0.33 -0.33 2.52; Al -0.53 1.97 1.62; Al -1.97 0.53 -1.62; Al -1.69 -1.55 1.30; Al 1.55 1.69 -1.30; Al -0.63 -2.38 -1.18; Al 2.38 0.63 1.18; Al 2.29 -1.22 -1.16; Al 1.22 -2.29 1.16"}}, "on the Al site": {"solution energy, eV": {"against pure Al": {"r²SCAN": 0.08, "PBEsol": 0.32, "RPBE": 0.25, "optB86b-vdW": 0.3, "r²SCAN in VASP": 0.07}, "Cu-rich": {"r²SCAN": -0.16, "PBEsol": 0.06, "RPBE": 0.02, "optB86b-vdW": 0.06, "r²SCAN in VASP": -0.17}, "Al-rich": {"r²SCAN": 0.08, "PBEsol": 0.32, "RPBE": 0.25, "optB86b-vdW": 0.3, "r²SCAN in VASP": 0.07}}, "agreement": "r²SCAN, PBEsol, RPBE and optB86b-vdW put its value against pure Al from 0.08 to 0.32 eV, a spread of 300% of r²SCAN's value.", "in r²SCAN": {"guest's nearest atoms' distances, Å": {"Al": [2.63, 2.88, 2.88, 2.88, 2.88, 3.0, 3.0, 3.04, 3.04], "Cu": [2.8, 2.81, 2.81, 2.81]}, "guest's moment, μB": 0.0, "relaxation volume, Å³": 2.0, "those distances in the perfect crystal, Å": {"Cu": [2.56, 2.56, 2.56, 2.56], "Al": [2.7, 2.85, 2.85, 3.07, 3.07, 3.07, 3.07, 3.19, 3.19, 3.19, 3.19]}, "guest's distance from the site, Å": 0.56, "largest move of a host atom, Å": 0.49, "strain energy of the fixed cell, eV": 0.0, "atoms around the guest (x y z from it, Å)": "Al -1.86 1.86 0.00; Cu 2.47 0.60 1.19; Cu -0.60 -2.47 1.19; Cu 2.47 0.60 -1.20; Cu -0.60 -2.47 -1.20; Al 0.41 1.49 2.43; Al -1.49 -0.41 2.43; Al 0.41 1.49 -2.43; Al -1.49 -0.41 -2.43; Al 1.39 -1.39 2.27; Al 1.39 -1.39 -2.27; Al 1.52 2.64 0.00; Al -2.64 -1.52 0.00"}}}, "compared": {"Cu-rich": {"lowest of these sites": {"r²SCAN": "Al site", "PBEsol": "Al site", "RPBE": "Al site", "optB86b-vdW": "Al site", "r²SCAN in VASP": "Al site"}, "each route's highest saddle over the guest on its lowest site, eV": {"by Al vacancies": {"r²SCAN": 1.89, "PBEsol": 1.93, "RPBE": 1.78, "optB86b-vdW": 1.83, "r²SCAN in VASP": 1.91}}}, "Al-rich": {"lowest of these sites": {"r²SCAN": "Al site", "PBEsol": "Al site", "RPBE": "Al site", "optB86b-vdW": "Al site", "r²SCAN in VASP": "Al site"}, "each route's highest saddle over the guest on its lowest site, eV": {"by Al vacancies": {"r²SCAN": 2.13, "PBEsol": 2.19, "RPBE": 2.0, "optB86b-vdW": 2.07, "r²SCAN in VASP": 2.15}}}}, "run_times": ["r²SCAN relaxation of the perfect supercell, in our DFT code (96 atoms): 31 s on 16 vCPUs (AMD EPYC).", "r²SCAN single points at the full cutoff, on the fine mesh with a search for lower electronic states, and on the coarse mesh, in our DFT code, 3 runs (96 atoms): 401 to 1,481 s each on 16 vCPUs (AMD EPYC, Intel Xeon).", "single points in PBEsol, RPBE, optB86b-vdW, in our DFT code, 3 runs (96 atoms): 53 to 175 s each on 8 vCPUs (AMD EPYC, Intel Xeon).", "relaxations of a reference crystal or molecule in each functional, in our DFT code, 8 runs (1 to 6 atoms): 4 to 119 s each on 8 vCPUs (AMD EPYC).", "a search for single sites' forms with the learned potential PET-MAD-S 1.6, which only proposes structures, 2 runs (96 atoms): 104 to 139 s each on 4 vCPUs (AMD EPYC).", "r²SCAN relaxations of one site, in our DFT code, 2 runs (96 atoms): 82 to 92 s each on 8 vCPUs (AMD EPYC)."]}